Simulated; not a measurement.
{"formula": "Pr3WO6(BO3)", "space_group": "P6_3", "property": "infrared spectrum", "method": {"name": "r²SCAN, from the harmonic vibrations at Γ and the Born charges", "program": "our DFT code", "known_error": "In our tests of r²SCAN on 200 measured infrared and Raman lines of 41 crystals, half of the frequencies were within 1.6% and nine in ten within 7%, soft ones worst, but no intensity was compared with a measurement; none of those tests used our PAW files with 4f in the core."}, "notes": ["By symmetry, the optical modes are 14E2, seen in Raman spectra alone; 13A + 13E1, seen in both Raman and infrared spectra; and 14B, seen in neither.", "Only a few kinds of bond are examined in naming a mode's motion, so it may also stretch others.", "The lines are at their harmonic, transverse frequencies. Stability away from Γ wasn't calculated. Intensities are areas, averaged over directions and for a mole of the formula as it's written. A relative one has the largest as 100, and is null where symmetry forbids the line. Brackets give the direction of the field that is absorbed. Only the main shares of the kinetic energy are given.", "The values leave out spin–orbit coupling.", "The remaining notes are on the crystal's structure and ground state.", "Pr is calculated as trivalent, with its 4f electrons held in the core, so their moment and levels are left out. Its PAW file is pslibrary's, regenerated with an added f projector that was set by agreement with VASP.", "Pr's filled 4f level can really lie above the anions' bands, and narrow the gap greatly.", "The gap in r²SCAN is usually too narrow, unless a real 4f level lies inside it.", "The ground state's values with spin–orbit coupling are our DFT code's without it, plus the changes that VASP finds in r²SCAN, since our DFT code can't add it with our PAW files that hold 4f electrons in the core."], "caution": "Some of these results are doubtful; see the notes after them.", "values": {"infrared_active_lines": 26, "strongest_line_cm-1": 1307, "its_intensity_km_per_mol": 2417, "total_intensity_km_per_mol": 13442, "highest_polar_longitudinal_frequency_cm-1": 1342, "lines": [{"frequency_cm-1": 80, "symmetry": "A (∥ c)", "relative_intensity": 1, "raman_active": true, "kinetic_energy": "Pr 52%, O 44%"}, {"frequency_cm-1": 91, "symmetry": "B", "relative_intensity": null, "raman_active": false, "kinetic_energy": "W 50%, O 41%"}, {"frequency_cm-1": 98, "symmetry": "E1 (⊥ c)", "relative_intensity": 0, "raman_active": true, "kinetic_energy": "Pr 72%, O 22%"}, {"frequency_cm-1": 102, "symmetry": "E2", "relative_intensity": null, "raman_active": true, "kinetic_energy": "Pr 64%, W 32%"}, {"frequency_cm-1": 111, "symmetry": "E2", "relative_intensity": null, "raman_active": true, "kinetic_energy": "Pr 66%, O 19%"}, {"frequency_cm-1": 113, "symmetry": "B", "relative_intensity": null, "raman_active": false, "kinetic_energy": "Pr 91%"}, {"frequency_cm-1": 118, "symmetry": "B", "relative_intensity": null, "raman_active": false, "kinetic_energy": "Pr 58%, O 38%"}, {"frequency_cm-1": 129, "symmetry": "A (∥ c)", "relative_intensity": 6, "raman_active": true, "kinetic_energy": "Pr 67%, O 24%"}, {"frequency_cm-1": 131, "symmetry": "E1 (⊥ c)", "relative_intensity": 3, "raman_active": true, "kinetic_energy": "Pr 93%"}, {"frequency_cm-1": 140, "symmetry": "E2", "relative_intensity": null, "raman_active": true, "kinetic_energy": "Pr 83%"}, {"frequency_cm-1": 160, "symmetry": "E1 (⊥ c)", "relative_intensity": 12, "raman_active": true, "kinetic_energy": "Pr 44%, W 29%, O 27%"}, {"frequency_cm-1": 169, "symmetry": "A (∥ c)", "relative_intensity": 10, "raman_active": true, "kinetic_energy": "O 65%, Pr 23%"}, {"frequency_cm-1": 176, "symmetry": "E2", "relative_intensity": null, "raman_active": true, "kinetic_energy": "Pr 61%, O 26%"}, {"frequency_cm-1": 189, "symmetry": "A (∥ c)", "relative_intensity": 3, "raman_active": true, "kinetic_energy": "Pr 52%, W 26%, O 21%"}, {"frequency_cm-1": 195, "symmetry": "B", "relative_intensity": null, "raman_active": false, "kinetic_energy": "Pr 92%"}, {"frequency_cm-1": 209, "symmetry": "E2", "relative_intensity": null, "raman_active": true, "kinetic_energy": "O 66%, Pr 17%"}, {"frequency_cm-1": 209, "symmetry": "E1 (⊥ c)", "relative_intensity": 25, "raman_active": true, "kinetic_energy": "O 74%"}, {"frequency_cm-1": 227, "symmetry": "A (∥ c)", "relative_intensity": 0, "raman_active": true, "kinetic_energy": "O 47%, Pr 40%"}, {"frequency_cm-1": 244, "symmetry": "E2", "relative_intensity": null, "raman_active": true, "kinetic_energy": "O 82%", "motion": "shifts BO₃ groups"}, {"frequency_cm-1": 246, "symmetry": "E1 (⊥ c)", "relative_intensity": 2, "raman_active": true, "kinetic_energy": "O 81%"}, {"frequency_cm-1": 247, "symmetry": "A (∥ c)", "relative_intensity": 14, "raman_active": true, "kinetic_energy": "O 86%"}, {"frequency_cm-1": 248, "symmetry": "B", "relative_intensity": null, "raman_active": false, "kinetic_energy": "O 44%, Pr 37%, W 19%"}, {"frequency_cm-1": 259, "symmetry": "B", "relative_intensity": null, "raman_active": false, "kinetic_energy": "O 94%"}, {"frequency_cm-1": 285, "symmetry": "B", "relative_intensity": null, "raman_active": false, "kinetic_energy": "O 91%"}, {"frequency_cm-1": 286, "symmetry": "E1 (⊥ c)", "relative_intensity": 45, "raman_active": true, "kinetic_energy": "O 84%"}, {"frequency_cm-1": 296, "symmetry": "A (∥ c)", "relative_intensity": 0, "raman_active": true, "kinetic_energy": "O 92%"}, {"frequency_cm-1": 299, "symmetry": "E2", "relative_intensity": null, "raman_active": true, "kinetic_energy": "O 93%"}, {"frequency_cm-1": 301, "symmetry": "E1 (⊥ c)", "relative_intensity": 10, "raman_active": true, "kinetic_energy": "O 94%"}, {"frequency_cm-1": 336, "symmetry": "B", "relative_intensity": null, "raman_active": false, "kinetic_energy": "O 79%, B 18%", "motion": "shifts BO₃ groups"}, {"frequency_cm-1": 343, "symmetry": "E2", "relative_intensity": null, "raman_active": true, "kinetic_energy": "O 98%", "motion": "turns BO₃ groups"}, {"frequency_cm-1": 384, "symmetry": "A (∥ c)", "relative_intensity": 82, "raman_active": true, "kinetic_energy": "O 85%"}, {"frequency_cm-1": 391, "symmetry": "B", "relative_intensity": null, "raman_active": false, "kinetic_energy": "O 85%"}, {"frequency_cm-1": 395, "symmetry": "E1 (⊥ c)", "relative_intensity": 85, "raman_active": true, "kinetic_energy": "O 89%"}, {"frequency_cm-1": 428, "symmetry": "E2", "relative_intensity": null, "raman_active": true, "kinetic_energy": "O 95%"}, {"frequency_cm-1": 485, "symmetry": "E2", "relative_intensity": null, "raman_active": true, "kinetic_energy": "O 95%", "motion": "stretches W–O"}, {"frequency_cm-1": 486, "symmetry": "E1 (⊥ c)", "relative_intensity": 21, "raman_active": true, "kinetic_energy": "O 97%"}, {"frequency_cm-1": 538, "symmetry": "A (∥ c)", "relative_intensity": 10, "raman_active": true, "kinetic_energy": "O 99%"}, {"frequency_cm-1": 544, "symmetry": "E2", "relative_intensity": null, "raman_active": true, "kinetic_energy": "O 99%"}, {"frequency_cm-1": 551, "symmetry": "E1 (⊥ c)", "relative_intensity": 1, "raman_active": true, "kinetic_energy": "O 99%"}, {"frequency_cm-1": 557, "symmetry": "A (∥ c)", "relative_intensity": 19, "raman_active": true, "kinetic_energy": "O 98%", "motion": "stretches W–O"}, {"frequency_cm-1": 560, "symmetry": "B", "relative_intensity": null, "raman_active": false, "kinetic_energy": "O 97%", "motion": "stretches W–O"}, {"frequency_cm-1": 589, "symmetry": "B", "relative_intensity": null, "raman_active": false, "kinetic_energy": "O 98%"}, {"frequency_cm-1": 594, "symmetry": "E2", "relative_intensity": null, "raman_active": true, "kinetic_energy": "O 93%", "motion": "bends BO₃ groups"}, {"frequency_cm-1": 608, "symmetry": "E1 (⊥ c)", "relative_intensity": 12, "raman_active": true, "kinetic_energy": "O 92%", "motion": "bends BO₃ groups"}, {"frequency_cm-1": 665, "symmetry": "E2", "relative_intensity": null, "raman_active": true, "kinetic_energy": "O 93%", "motion": "stretches W–O"}, {"frequency_cm-1": 677, "symmetry": "E1 (⊥ c)", "relative_intensity": 70, "raman_active": true, "kinetic_energy": "O 95%", "motion": "stretches W–O"}, {"frequency_cm-1": 686, "symmetry": "A (∥ c)", "relative_intensity": 11, "raman_active": true, "kinetic_energy": "B 79%, O 21%", "motion": "bends BO₃ groups"}, {"frequency_cm-1": 782, "symmetry": "B", "relative_intensity": null, "raman_active": false, "kinetic_energy": "B 79%, O 21%", "motion": "bends BO₃ groups"}, {"frequency_cm-1": 815, "symmetry": "B", "relative_intensity": null, "raman_active": false, "kinetic_energy": "O 99%", "motion": "stretches W–O"}, {"frequency_cm-1": 820, "symmetry": "A (∥ c)", "relative_intensity": 10, "raman_active": true, "kinetic_energy": "O 99%", "motion": "stretches W–O"}, {"frequency_cm-1": 928, "symmetry": "B", "relative_intensity": null, "raman_active": false, "kinetic_energy": "O 100%", "motion": "stretches B–O symmetrically"}, {"frequency_cm-1": 938, "symmetry": "A (∥ c)", "relative_intensity": 0, "raman_active": true, "kinetic_energy": "O 100%", "motion": "stretches B–O symmetrically"}, {"frequency_cm-1": 1256, "symmetry": "E2", "relative_intensity": null, "raman_active": true, "kinetic_energy": "B 73%, O 27%", "motion": "stretches B–O antisymmetrically"}, {"frequency_cm-1": 1307, "symmetry": "E1 (⊥ c)", "relative_intensity": 100, "raman_active": true, "kinetic_energy": "B 74%, O 25%", "motion": "stretches B–O antisymmetrically"}]}, "structure": {"cell": {"a": 8.774, "c": 5.578}, "sites": [["Pr", "6c", 0.0842, 0.3592, 0], ["W", "2b", "1/3", "2/3", 0.459], ["B", "2a", 0, 0, 0.3431], ["O", "6c", 0.0449, 0.1741, 0.3508], ["O", "6c", 0.1402, 0.6213, 0.2352], ["O", "6c", 0.2013, 0.7285, 0.6604]], "relaxed_in": "r²SCAN", "starting_structure": "a calculated one from the Materials Project"}, "ground_state": {"method": "r²SCAN", "program": "our DFT code", "energy_above_hull_meV_per_atom": 0, "magnetic_order_without_4f_moments": "none"}, "notes_on_the_results": {"notes": ["The second strongest line, at 395 cm⁻¹, is 85% as strong as the strongest, so a small error could make them change places.", "The Born charges, as means over directions and each element's atoms, are 4.11 for Pr, 6.36 for W, 2.17 for B and −2.32 for O. A line's dipole needn't follow from the mean Born charges, since their principal values run from 0.80 to 2.86 for B and from −4.12 to −1.04 for O."]}, "run_times": {"this_property": ["Our DFT code, r²SCAN DFPT Γ-point phonons, permittivity and Born charges with their ground state (28 atoms, 36 k-points, 4×4×4 k-mesh for the field's response in a reduced basis): 13 min on 16 vCPUs (AMD EPYC)."]}}